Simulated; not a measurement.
{"formula": "PbCdMnCl6", "space_group": "P-31c", "property": "orbital make-up of the electronic states", "method": {"name": "r²SCAN+U+rVV10 (U = 1.7 eV on Mn), with Löwdin's projections of the states", "program": "our DFT code", "known_error": "In our tests on eleven compounds of Cr to Ni, VASP's U, which acts on other orbitals than our DFT code's, gave the d states 1 to 9 points more of the valence edge, in one made the lowest empty state another band's, and moved the d states' centre up by up to 0.4 eV and the anion's p down by up to 0.6 in the five where those were compared, while another choice of orbitals often changes a share by 10 to 60% of itself."}, "notes": ["Our DFT code projects the states on free atoms' orbitals, made orthogonal by Löwdin's method, and our own script averages over energy, so counts and shares are approximate.", "A shell's centre is the mean energy of the middle 80% of its filled states, over all its element's atoms, and its marks are the means around their 10% and 90% points. Its count includes its share of the bonds, so a formally empty shell has one too.", "In our tests against measurement (in arXiv:1505.05245 and arXiv:2007.11150), r²SCAN put the d states of Zn and Cd 1.6 to 3.2 eV too high.", "Energies are from the valence-band top, and states are counted down to −12 eV, or −17 for Pb 6s, Pb 6p, Cd 4d and Cl 3p. A shell may have gaps between its marks, so its centre is a mean and needn't be a level. Weight in a distant band can pull a mark far out, and the centre too.", "The U lowers the filled states of the shell that it acts on and raises the empty ones, so these figures depend on its size.", "The shares of the highest filled and the lowest empty state are means over any states that are degenerate with them. Those within 0.3 eV can differ, since a flatter band nearby can outweigh that state.", "The rest of the states lies in shells that aren't named, such as most elements' outer s, or in no orbital, as between the atoms. At the lowest empty state it is so large that the named shells are a poor description. Most metals' empty p shells aren't projected on, so their neighbours' counts and shares take in part of that weight.", "These states are calculated without spin–orbit coupling, which would split Pb 6p.", "The remaining notes are on the crystal's structure and ground state.", "In our tests on five chlorides and bromides, the gap in r²SCAN with a U was up to 1.5 eV too narrow.", "With spin–orbit coupling a gap in r²SCAN+U+rVV10 is usually too narrow, so it needn't be nearer the real one than the gap without.", "r²SCAN+U+rVV10 can choose the wrong magnetic order, or give one to a crystal that really has none."], "values": {"filled_shells": {"Pb 6s": {"electrons_per_atom": 2.0, "centre_eV": -6.22, "lower_mark_eV": -8.1, "upper_mark_eV": -0.9}, "Pb 6p": {"electrons_per_atom": 1.2, "centre_eV": null, "lower_mark_eV": null, "upper_mark_eV": -1.7}, "Cd 4d": {"electrons_per_atom": 10.0, "centre_eV": -7.23, "lower_mark_eV": -7.5, "upper_mark_eV": -6.6}, "Mn 3d": {"electrons_per_atom": 5.2, "centre_eV": -2.75, "lower_mark_eV": -4.0, "upper_mark_eV": -0.6}, "Cl 3p": {"electrons_per_atom": 5.6, "centre_eV": -2.25, "lower_mark_eV": -4.1, "upper_mark_eV": -1.0}}, "shares_within_0.3_eV_of_the_valence_band_top_percent": {"Cl 3p": 64, "Mn 3d": 28, "Pb 6s": 5, "Pb 6p": 1, "the rest": 2}, "shares_within_0.3_eV_of_the_conduction_band_bottom_percent": {"Pb 6p": 43, "Cl 3p": 11, "Mn 3d": 7, "the rest": 39}, "shares_of_the_highest_filled_state_percent": {"Cl 3p": 66, "Mn 3d": 25, "Pb 6s": 8, "the rest": 1}, "shares_of_the_lowest_empty_state_percent": {"Pb 6p": 40, "Cl 3p": 10, "Mn 3d": 9, "the rest": 42}}, "structure": {"cell": {"a": 6.637, "c": 12.324}, "sites": [["Pb", "2b", 0, 0, 0], ["Cd", "2c", "1/3", "2/3", 0.25], ["Mn", "2d", "2/3", "1/3", 0.25], ["Cl", "12i", 0.0098, 0.3656, 0.6318]], "relaxed_in": "r²SCAN+U+rVV10 (U = 1.7 eV on Mn)", "starting_structure": "a calculated one from the Alexandria database"}, "ground_state": {"method": "r²SCAN+U+rVV10", "program": "our DFT code", "energy_above_hull_meV_per_atom": 23, "magnetic_order": "antiferromagnetic"}, "notes_on_the_results": {"notes": ["Part of Pb 6p lies far down, among the s bands, which pull its lower mark down to −14.6 eV, and can pull its centre too, which comes out at −5.00 eV, so neither is given as a value."]}, "run_times": {"this_property": ["Our DFT code, r²SCAN+U+rVV10 single point with density of states (18 atoms, 75 k-points, 500-point k-mesh for the density of states, spin-polarised): 2.7 min on 16 vCPUs (Intel Xeon)."]}}